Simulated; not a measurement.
{"formula": "Ni3Sn4", "space_group": "C2/m", "property": "barrier to an atom's migration", "of": {"atom": "Ni", "mechanism": "vacancy", "path": "the easiest"}, "method": {"name": "r²SCAN in a supercell, on paths from nudged elastic bands in the learned potential PET-MAD", "program": "The DFT code, with UPET 0.3.1 and ASE 3.30 for the paths", "known_error": "For vacancies in eight pure metals in our tests, plain r²SCAN missed measured barriers by 0.12 eV on average."}, "notes": ["The barrier is the least energy, above the lowest form of one isolated vacancy, at which the hops that were found join into an endless path. The energy to make the vacancy, its binding to other defects, and zero-point motion are left out.", "The supercell has 56 atoms and repeats every 9.6 Å, with the crystal's lattice held. The vacancy is neutral, since the crystal is a metal.", "The potential's own values, the neighbours at the saddle and the size corrections come from structures that the learned potential PET-MAD relaxed and DFT didn't. The potential was trained on r²SCAN.", "For the vacancy and the saddle, DFT's energy is that of a structure which the potential relaxed and DFT didn't, since DFT's forces on it were already small. Only hops between Ni's own sites were tried, though in an alloy a path through another element's may be lower.", "Each energy has its own size correction, for the strain between the defect and its periodic copies, which the potential finds in a cell of 280 atoms.", "An element's sites are numbered in the order in which the structure lists them.", "Fixed settings of the search for hops, unless a run says otherwise: BFGS relaxes the defect's forms to 0.015 eV/Å or for 150 steps, whichever comes first. A band starts with 5 to 9 images between its ends, and has springs of 1 eV/Å² and the improved tangent. FIRE moves it to 0.3 eV/Å or for 25 steps, and then, with its top image climbing and looser limits for the others, to 0.04 eV/Å or for 80 steps. A band that passes a resting place is split there. A top image that hasn't settled is then moved on its own, by BFGS. A hop is given up if its ends relax to other places, if over 0.12 eV/Å is left on its top image, or if an atom jumps over 2.2 Å between images. In a larger cell BFGS relaxes each form and saddle to 0.01 eV/Å or for 110 steps, with a saddle kept from moving along its band. Any band still running 120 minutes into the search is stopped, and so is any relaxation at 180 minutes.", "Fixed settings of DFT's correction of a hop: it takes up to 10 quasi-Newton steps, which start from the potential's force constants and move no atom over 0.2 Å. They end once the next is predicted to change the energy by under 0.02 eV, or 0.06 after the last that is allowed, and that change is added. A saddle whose first forces reach 0.15 eV/Å (rms) is also tested by a step off it, if any step is left.", "The values leave out spin–orbit coupling.", "The remaining notes are on the crystal's structure and ground state.", "r²SCAN puts grey tin, the reference for Sn, about 0.1 eV per atom too far below white tin, the metal (against the real difference in Mehl et al., arXiv:2010.07168). So a metal's formation energy can be about 0.1 eV too high for each Sn atom, as our fit to measured intermetallics also finds, with a wide scatter. That changes its energy above the hull only where elemental Sn is a competing phase."], "structure": {"cell": {"a": 12.181, "b": 4.06, "c": 5.2, "beta": 105.09}, "sites": [["Ni", "2a", 0, 0, 0], ["Ni", "4i", 0.2154, 0, 0.3362], ["Sn", "4i", 0.1722, 0, 0.8126], ["Sn", "4i", 0.4274, 0, 0.6864]], "relaxed_in": "r²SCAN", "starting_structure": "a measured one from the Crystallography Open Database"}, "values": {"barrier_eV": 1.21, "path_crosses_the_crystal": "along b", "hops_calculated_in_DFT": [{"between": "Ni2 and Ni2", "length_Å": 2.64, "saddle_above_the_lowest_form_eV": 1.21}], "neighbours_of_the_moving_atom": {"at_the_limiting_saddle": "4 Sn at 2.45 to 2.49 Å and 2 Ni at 3.05 Å", "nearest_other_atom_there": "Sn at 3.53 Å", "nearest_Sn_there_had_they_not_moved": "2.32 to 2.36 Å", "nearest_Sn_when_it_is_on_its_lattice_site": "7 at 2.64 to 2.75 Å"}, "size_correction_in_the_barrier_eV": -0.04, "by_the_learned_potential_alone": {"barrier_eV": 1.16, "energies_along_the_limiting_hop_without_size_correction_eV": [0.01, 0.28, 0.89, 1.2, 0.92, 0.3, 0.0], "limiting_hop_bows_by_Å": 0.0}}, "ground_state": {"method": "r²SCAN", "program": "dft", "energy_above_hull_meV_per_atom": 7, "magnetic_order": "none"}, "notes_on_the_results": {"notes": ["As the potential relaxes it, without DFT, the vacancy is lowest at Ni2. It is 0.26 eV higher at Ni1.", "On the potential's vacancy and saddle, r²SCAN found forces of 0.05 eV/Å (rms), so small that the energy to be gained by relaxing was only estimated.", "By the potential alone, on structures that it relaxed and with its size corrections, joining hops into one network in the (2 0 −1) plane takes 0.46 eV more than its own easiest path.", "No barrier is given for all three directions, since the lowest path that was found between Ni's own sites needs a hop of 5.20 Å, while Sn's lie 2.53 Å from them, so that a cycle of jumps through those, which isn't tried, may be lower.", "In the supercell the potential has 1.20 eV for the saddle that limits its own easiest path, and on the same structures, with no atom moved, a second potential, PET-OMat, has 1.15 eV.", "The search follows a limited number of forms and hops, and can miss a lower path. Of 11 candidate hops, all were followed to a saddle."]}, "run_times": {"this_property": ["The learned potential PET-MAD, relaxations and nudged elastic bands for a vacancy's hops (55 atoms, at least 11 paths, minima and saddles relaxed again with 279 atoms): 31 min on 16 vCPUs (AMD EPYC).", "The learned potential PET-MAD, finite-difference Hessian to precondition DFT's steps, 2 runs (55 atoms): 35 to 36 s each on 4 vCPUs (AMD EPYC).", "r²SCAN single point, 2 runs (55 atoms, 63 k-points): 2.4 to 2.9 min each on 16 vCPUs (Intel Xeon).", "Together these used 9.8 vCPU-hours."]}}